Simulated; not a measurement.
{"formula": "Be4B", "space_group": "P4/nmm", "property": "the thermal expansion, the Grüneisen parameter, and the volume and bulk modulus when warm", "method": {"name": "quasi-harmonic phonons, starting from the crystal as relaxed in r²SCAN", "program": "The DFT code; the learned potential PET-OMAD; the learned potential PET-MAD; the learned potential PET-OMat", "settings": {"functional": "r2SCAN", "axes": false}, "run_in": "r²SCAN", "by_quantity": ["bulk modulus: r²SCAN, Reuss's bound at 300 K", "Grüneisen parameter: r²SCAN, quasi-harmonic to first order, at 300 K", "heat capacity: r²SCAN, quasi-harmonic to first order, at constant pressure, with the electrons' part, if any, at 300 K", "linear thermal expansion: r²SCAN, quasi-harmonic to first order, at 300 K; a mean over directions", "mean linear thermal expansion: r²SCAN, quasi-harmonic to first order; a mean over directions"], "in_general": "Phonons at a few wavevectors are calculated with the crystal pulled and pushed, after relaxing it in the chosen functional. Grüneisen's relation gives the expansion, at the volume of 0 K. Further anharmonicity and magnetic disorder are left out. For 50 simple crystals at 300 K, PBEsol and r²SCAN were typically 5–10% off measurement, and one time in ten a quarter off (Adachi, 2009; Corruccini and Gniewek, 1961; others). The DFT code gives the forces and stresses. Our own scripts take the compliance and the phonons by finite differences, and sum over the modes. Learned potentials, on structures that they relaxed, usually guide the choice of wavevectors and swelling.", "caveats": ["Learned potentials only chose its wavevectors and screened its stability.", "This first-order formula was chosen here over the full quasi-harmonic one because it matched measured expansions better, and this crystal may have been among those compared."]}, "structure": {"origin_choice": 2, "cell": {"a": 3.349, "c": 6.998}, "sites": [["Be", "2a", 0.75, 0.25, 0], ["Be", "2c", 0.25, 0.25, 0.4809], ["Be", "4f", 0.75, 0.25, 0.3051], ["B", "2c", 0.25, 0.25, 0.1693]], "relaxed_in": "r²SCAN", "starting_structure": "a measured one from the Crystallography Open Database"}, "values": {"mean_linear_thermal_expansion_at_300_K_by_r²SCAN_in_10⁻⁶/K": 9.6, "mean_linear_thermal_expansion_from_300_to_1000_K_by_r²SCAN_in_10⁻⁶/K": 13.5, "mean_Grüneisen_parameter_at_300_K_by_r²SCAN": 1.21, "thermal_pressure_coefficient_at_300_K_by_r²SCAN_in_MPa/K": 3.86, "Reuss_bulk_modulus_at_300_K_by_r²SCAN_in_GPa": "132.3 (and 139.9 at 0 K without vibrations)", "heat_capacity_at_constant_pressure_at_300_K_by_r²SCAN_in_J/(K·mol_of_atoms)": 15.5, "volume_at_300_K_with_vibrations_by_r²SCAN_in_Å³_per_atom": "8.01 (and 7.85 without them)", "mean_linear_thermal_expansion_at_300_K_in_the_full_quasi-harmonic_approximation_by_r²SCAN_in_10⁻⁶/K": 9.9, "share_of_the_positive_part_of_the_expansion_at_300_K_that_modes_with_a_negative_Grüneisen_parameter_cancel_by_r²SCAN_in_%": 0}, "notes_on_the_results": {"notes": ["Thermal expansion, quasi-harmonic to first order, in the DFT code with r²SCAN. The phonons are frozen waves at 3 special wavevectors, in supercells of up to 20 atoms, with the crystal pulled and pushed by up to 0.8%. The wavevectors were chosen by the learned potentials PET-OMAD and PET-MAD, which give 12.2 and 9.1 × 10⁻⁶/K for the mean coefficient, on structures that the potentials relaxed and DFT didn't. In our tests such a set typically missed a denser one's mean coefficient by 1%, and one time in ten by 4%.", "At 300 K the mean linear coefficient is 9.6 × 10⁻⁶/K. The mean coefficient is 1.4 at 100 K, 6.1 at 200 K, 11.7 at 400 K, 13.0 at 500 K, 14.2 at 700 K, 15.0 at 1000 K and 15.3 at 1300 K, and averages 13.5 from 300 to 1000 K. The modes and the stiffness are kept as at 0 K, so a real crystal's coefficient usually rises further when hot.", "At 300 K the coefficient is the mean Grüneisen parameter, 1.21, times the heat capacity, 3.18 J/(K cm³), over three times the bulk modulus, 133.6 GPa by Reuss's bound, all at the volume that zero-point motion gives at 0 K. The first two multiply to the thermal pressure coefficient, by which the pressure rises at fixed volume: 3.86 MPa/K. The full quasi-harmonic approximation, which lets the crystal soften as it swells and here, as a simplification, takes each frequency as a straight line in the strain, gives 9.9 × 10⁻⁶/K, which is no surer.", "The lowest third of the modes, at 325 cm⁻¹ on average and with 90% of their kinetic energy on Be, have a Grüneisen parameter of 1.22, and add 4.3 × 10⁻⁶/K to the mean coefficient. For the middle third (521 cm⁻¹, 79% on Be) those are 1.28 and 3.4, and for the highest (720 cm⁻¹, 71% on Be) 1.12 and 2.0. In our test, a finer set of wavevectors typically moved such a parameter by under 0.1, but by up to 0.4, and a frequency by up to 6%. No mode at these wavevectors has a negative Grüneisen parameter.", "Zero-point motion changes the static crystal's volume by +1.75%, and warming to 300 K by a further +0.36%, which makes 8.01 Å³ per atom. That takes the bulk modulus from the static crystal's 139.9 GPa to 132.3. The heat capacity at 300 K is 15.3 J/(K·mol of atoms) at constant volume, and 15.5 at constant pressure. Of each, 0.1 is the electrons'.", "The calculated modes' frequencies follow, in cm⁻¹ at the volume of 0 K, with each one's Grüneisen parameter under an even pressure in brackets. At Z, which stands for 25.0% of the zone: 2 × 181 (1.04), 2 × 222 (1.20), 245 (1.30), 325 (0.90), 2 × 352 (1.27), 2 × 399 (1.55), 2 × 407 (1.47), 426 (1.27), 2 × 475 (1.27), 531 (1.65), 2 × 566 (1.43), 2 × 577 (1.29), 598 (1.06), 623 (1.17), 638 (1.20), 666 (1.03), 709 (1.13), 731 (0.90), 2 × 791 (1.26), 2 × 794 (1.27). At R, which stands for 50.0% of the zone: 2 × 273 (0.88), 2 × 291 (1.32), 2 × 322 (1.04), 2 × 379 (1.02), 2 × 408 (1.72), 2 × 419 (1.34), 2 × 482 (1.18), 2 × 524 (1.23), 2 × 566 (1.35), 2 × 567 (1.39), 2 × 649 (1.06), 2 × 661 (0.95), 2 × 734 (1.26), 2 × 783 (1.11), 2 × 805 (1.26). At A, which stands for 25.0% of the zone: 2 × 289 (1.43), 2 × 298 (0.84), 2 × 336 (1.27), 2 × 374 (1.48), 2 × 449 (1.16), 2 × 483 (1.18), 2 × 541 (1.04), 2 × 554 (1.42), 2 × 577 (1.51), 2 × 592 (0.84), 2 × 635 (0.81), 2 × 703 (1.09), 2 × 706 (1.13), 2 × 735 (1.37), 2 × 797 (1.21).", "In DFT the crystal is stable at the wavevectors that were calculated, near the volume that zero-point motion gives it, and hasn't been tested elsewhere. The electrons are smeared by 0.25 eV, which can hide an instability that comes from states near the Fermi level. The crystal is stable throughout the zone in the learned potentials PET-OMAD, PET-MAD and PET-OMat, on structures that the potentials relaxed and DFT didn't. Left out are defects, melting and other changes of phase, and any anharmonicity beyond the modes' shift with strain."], "on_the_method": {"caveats": ["The wavevectors were chosen by the learned potentials PET-OMAD and PET-MAD, which give 12.2 and 9.1 × 10⁻⁶/K for the mean coefficient, on structures that the potentials relaxed and DFT didn't. In our tests such a set typically missed a denser one's mean coefficient by 1%, and one time in ten by 4%.", "For the middle third (521 cm⁻¹, 79% on Be) those are 1.28 and 3.4, and for the highest (720 cm⁻¹, 71% on Be) 1.12 and 2.0. In our test, a finer set of wavevectors typically moved such a parameter by under 0.1, but by up to 0.4, and a frequency by up to 6%."]}}, "run_times": {"this_calculation": ["The learned potential PET-OMAD, relaxation, and quasi-harmonic phonons in supercells (10-atom unit cell): 82 s on 4 vCPUs (AMD EPYC).", "The learned potential PET-MAD, relaxation, and quasi-harmonic phonons in supercells (10-atom unit cell): 2.4 min on 4 vCPUs (AMD EPYC).", "The learned potential PET-OMat, relaxation, and quasi-harmonic phonons in supercells (10-atom unit cell): 79 s on 4 vCPUs (AMD EPYC).", "r²SCAN single point, 14 runs (10 atoms, 810 k-points): 7 to 12 s each on 4 vCPUs (Intel Xeon), summing to 2.0 min.", "r²SCAN single point, 24 runs (20 atoms): from 5 s (180 k-points) to 30 s (200 k-points) on 16 vCPUs, summing to 3.5 min.", "Together these used 85 vCPU-minutes."]}}